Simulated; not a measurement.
{"formula": "RbZnSbBr6", "space_group": "P312", "property": "relaxed structure and formation energy", "method": {"name": "r²SCAN+rVV10", "program": "dft"}, "notes": ["A learned potential took the relaxation's first steps, and DFT finished it. No distortion of lower symmetry was looked for, except any that an order of spins or orbitals brings, so the crystal may be unstable against one.", "The values with spin–orbit coupling rest on a further run, with no atom moved. All the others leave it out.", "The hull is built from a list of measured and predicted phases of these elements, in the same method. Most of those were relaxed by a learned potential and then loosely by DFT, which in a few left the potential's cell as it was.", "The formation energy is relative to bcc Rb, hcp Zn, rhombohedral Sb and solid Br₂.", "Our list of phases has no other structure of this formula, so none was compared.", "The gap of a halide in r²SCAN+rVV10 is typically 25 to 35% too narrow, by our tests.", "With spin–orbit coupling a gap in r²SCAN+rVV10 is usually too narrow, so it needn't be nearer the real one than the gap without."], "structure": {"cell": {"a": 7.013, "c": 7.409}, "sites": [["Rb", "1a", 0, 0, 0], ["Zn", "1d", "1/3", "2/3", 0.5], ["Sb", "1f", "2/3", "1/3", 0.5], ["Br", "6l", 0.0209, 0.3794, 0.2898]], "relaxed_in": "r²SCAN+rVV10", "before_relaxation": {"source": "a calculated one from the Alexandria database", "space_group": "P312", "cell": {"a": 7.153, "c": 7.699}, "sites": [["Rb", "1a", 0, 0, 0], ["Zn", "1d", "1/3", "2/3", 0.5], ["Sb", "1f", "2/3", "1/3", 0.5], ["Br", "6l", 0.019, 0.3822, 0.2957]]}}, "values": {"formation_energy_eV_per_atom": -1.039, "energy_above_hull_meV_per_atom": 65, "cohesive_energy_eV_per_atom": 2.62, "band_gap_eV": 3.21, "gap_is_direct": true, "least_direct_gap_eV": 3.21, "density_g_per_cm3": 3.96, "volume_Å3_per_atom": 35.07, "magnetic_order": "none", "formation_energy_with_spin_orbit_eV_per_atom": -1.032, "band_gap_with_spin_orbit_eV": 2.9, "least_direct_gap_with_spin_orbit_eV": 2.9, "dimensions_of_bonding": 3, "is_polar": false, "nearest_neighbours_Å": {"Zn–Br": 2.62, "Sb–Br": 2.81, "Rb–Br": 3.36}, "neighbours": {"Rb": "6 Br at 3.36 Å [RbBr₆ octahedron, angles 84 to 99°]", "Zn": "6 Br at 2.62 Å [ZnBr₆ octahedron, angles 87 to 97°]", "Sb": "6 Br at 2.81 Å [SbBr₆ octahedron, angles 80 to 96°]", "Br": "1 Zn at 2.62 Å, 1 Sb at 2.81 Å (Zn–Br–Sb 96°) and 1 Rb at 3.36 Å"}, "lowest_mixture_of_other_formulas": [{"formula": "Rb3Sb2Br9", "space_group": "P2_1/c", "share_of_atoms": 0.389, "formation_energy_eV_per_atom": -1.288, "structure_is_from": "the Materials Project"}, {"formula": "ZnBr2", "space_group": "I4_1/acd", "share_of_atoms": 0.333, "formation_energy_eV_per_atom": -1.011, "structure_is_from": "the Materials Project"}, {"formula": "RbSb2Br7", "space_group": "P-1", "share_of_atoms": 0.278, "formation_energy_eV_per_atom": -0.956, "structure_is_by_analogy": true}], "energy_above_that_mixture_meV_per_atom": 65}, "notes_on_the_results": {"notes": ["Through its 6 Br, Zn shares edges with 3 Sb. Through its 6 Br, Sb shares edges with 3 Zn. That count leaves out Rb.", "No moments survive from a start with parallel spins.", "The band gap is direct, at a point near k = (0.67, −0.33, 0.22). The valence bands are as high at a point near k = (0.51, −0.26, 0.3), to within 0.01 eV. Here k is in the reciprocal axes of the conventional cell."], "on_the_method": {"known_error": "On compounds with a large volume per atom in our tests, it missed measured formation enthalpies by 0.06 eV per atom and volumes by 1.7% on average. Its competing phases and elements may have used any of our builds. Put on one zero, their energies agreed within 0.13 meV per atom in nine of ten, but about one magnetic run in fifty ended in another state."}}, "run_times": {"relaxation_and_ground_state": ["The learned potential PET-MAD, first guess at the structure, which DFT may not use (9 atoms): 13 s on 4 vCPUs (Intel Xeon).", "r²SCAN+rVV10 single point, 2 runs (9 atoms): 12 s (3×3×3 k-mesh) and 33 s (48 k-points, spin-polarised) on 4 vCPUs (Intel Xeon).", "r²SCAN+rVV10 relaxation (9 atoms, 48 k-points, 7 steps): 35 s on 4 vCPUs (Intel Xeon).", "r²SCAN+rVV10 relaxation (9 atoms, 150 k-points, 2 steps): 8 s on 16 vCPUs (Intel Xeon).", "r²SCAN+rVV10 single point with band energies, 2 runs (9 atoms, 48 k-points): 25 s (bands at 35 k-points) and 34 s (bands at 27 k-points) on 4 vCPUs (Intel Xeon).", "r²SCAN+rVV10+SOC single point with band energies, 2 runs (9 atoms, 3×3×3 k-mesh): 12 s (bands at 12 k-points) and 17 s (with a search for the band edges over many further k-points) on 16 vCPUs (Intel Xeon).", "Together these used 20 vCPU-minutes."]}}